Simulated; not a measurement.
{"formula": "Cu2HfAl", "space_group": "Fm-3m", "property": "surface energy and work function", "of": {"face": "(1 0 0)", "termination": "half a plane of Cu, with HfAl at 1.54 Å beneath it as cut"}, "method": {"name": "r²SCAN on a slab", "program": "dft", "known_error": "In our r²SCAN tests, work functions were 0.2 eV too low on average and up to 0.7 (37 faces of 16 crystals), and five elements' mean surface energies within 21% of measurement; compounds' are untested."}, "notes": ["The surface stress is rough: in our test on one face of a metal, it went from 0.8 to 1.9 N/m with the mesh and the thickness.", "The cut leaves half of one plane on each side, and a face that ends in a whole plane can have very different values.", "The cut breaks 21.1 Cu–Al (2.67 Å), 21.1 Cu–Cu (3.08 Å), 21.1 Cu–Hf (2.67 Å) and 10.5 Hf–Al (3.08 Å) bonds per nm², for the two new faces together.", "The slab is bare and stoichiometric. A learned potential (PET-OMat) chose its cut and starting positions, from which r²SCAN relaxed it. A reconstruction may have been missed, and no other thickness was tried.", "The values leave out spin–orbit coupling."], "values": {"surface_energy_J_per_m2": 2.16, "work_function_eV": 4.4, "tensile_surface_stress_averaged_over_directions_N_per_m": 2.2, "outer_atoms_move_out_from_slab_middle_A": {"Cu": -0.19}}, "structure": {"cell": {"a": 6.16}, "sites": [["Cu", "8c", 0.25, 0.25, 0.25], ["Hf", "4a", 0, 0, 0], ["Al", "4b", 0.5, 0.5, 0.5]], "relaxed_in": "r²SCAN", "starting_structure": "a calculated one from the Materials Project", "slab": {"atoms": 40, "thickness_A": 15.4, "surface_cell": {"a": 4.36, "b": 8.71, "gamma": 90.0}}}, "ground_state": {"method": "r²SCAN", "program": "dft", "energy_above_hull_meV_per_atom": 14, "magnetic_order": "none"}, "notes_on_the_results": {"notes": ["Another cut of this face gives 2.1 J/m², as the mean of its two sides."]}, "run_times": {"this_property": ["The learned potential PET-OMat, first guess at the structure, which DFT may not use (4 atoms): 7 s on 4 vCPUs (AMD EPYC).", "The learned potential PET-OMat, screening and relaxations of candidate slabs, 3 runs (at most 112 atoms): from 29 s (1 face) to 89 s (8 faces) on 16 vCPUs (Intel Xeon), summing to 2.7 min.", "r²SCAN relaxation in a fixed cell, 5 runs (cell with vacuum): from 20 s (20 atoms, 81 k-points, 4 steps) to 66 s (32 atoms, 45 k-points, 4 steps) on 16 vCPUs (AMD EPYC), summing to 3.2 min.", "r²SCAN single point, 6 runs: from 22 s (20 atoms, 169 k-points, cell with vacuum) to 93 s (32 atoms, 104 k-points, cell with vacuum) on 16 vCPUs (AMD EPYC), summing to 5.2 min.", "r²SCAN single point, 4 runs: from 34 s (4 atoms, 3,211 k-points) to 65 s (4 atoms, 3,510 k-points) on 4 vCPUs (AMD EPYC), summing to 3.1 min.", "Together these used 3.2 vCPU-hours.", "These runs were for 5 cuts of its faces together."]}}